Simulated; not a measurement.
{"formula": "AgCoTe2", "space_group": "R-3m", "property": "orbital make-up of the electronic states", "method": {"name": "r²SCAN+rVV10, with Löwdin's projections of the states", "program": "our DFT code", "known_error": "In our tests on 61 crystals, our DFT code and VASP agreed within 0.05 eV on a centre and 1 point on a share nine times in ten, but another choice of orbitals often changes a share by 10 to 60% of itself, and typically moves a centre by 0.1 eV, or by 0.3 for an early metal's d and 0.7 for a metal's p."}, "notes": ["Our DFT code projects the states on free atoms' orbitals, made orthogonal by Löwdin's method, and our own script averages over energy, so counts and shares are approximate.", "A shell's centre is the mean energy of the middle 80% of its filled states, over all its element's atoms, and its marks are the means around their 10% and 90% points. Its count includes its share of the bonds, so a formally empty shell has one too.", "Energies are from the Fermi level, and states are counted down to −12 eV, or −17 for Te 5s and Te 5p. A shell may have gaps between its marks, so its centre is a mean and needn't be a level. Weight in a distant band can pull a mark far out, and the centre too.", "Densities of states are of both spins, and are converged to about 5%, except beside narrow peaks and in dips. Those at the Fermi level are averaged over about 0.1 eV, so beside a steep edge they take in its tail.", "The rest of the states lies in shells that aren't named, such as most elements' outer s, or in no orbital, as between the atoms. Most metals' empty p shells aren't projected on, so their neighbours' counts and shares take in part of that weight.", "These states are calculated without spin–orbit coupling, which would split Te 5p."], "structure": {"cell": {"a": 3.768, "c": 23.825}, "sites": [["Ag", "3a", 0, 0, 0], ["Co", "3b", 0, 0, 0.5], ["Te", "6c", 0, 0, 0.1116]], "relaxed_in": "r²SCAN+rVV10", "starting_structure": "a calculated one from the Alexandria database"}, "values": {"filled_shells": {"Ag 4d": {"electrons_per_atom": 9.8, "centre_eV": -4.78, "lower_mark_eV": -5.7, "upper_mark_eV": -4.0}, "Co 3d": {"electrons_per_atom": 7.9, "centre_eV": -2.13, "lower_mark_eV": -3.9, "upper_mark_eV": -1.2}, "Te 5s": {"electrons_per_atom": 1.8, "centre_eV": -12.14, "lower_mark_eV": -13.5, "upper_mark_eV": -8.8}, "Te 5p": {"electrons_per_atom": 4.3, "centre_eV": -3.89, "lower_mark_eV": -6.4, "upper_mark_eV": -1.4}}, "states_at_the_fermi_level_per_eV_per_atom": 0.38, "mean_states_per_eV_per_atom_in_ranges_from_the_fermi_level": {"−1.5 to 0 eV": 0.48, "−0.3 to 0 eV": 0.2, "0 to 0.3 eV": 0.51, "0 to 1.5 eV": 0.55}, "shares_at_the_fermi_level_percent": {"Te 5p": 40, "Co 3d": 38, "Te 5s": 5, "Ag 4d": 1, "the rest": 16}, "states_at_the_fermi_level_per_eV_per_atom_of_its_element": {"Ag 4d": 0.016, "Co 3d": 0.57, "Te 5s": 0.037, "Te 5p": 0.3}}, "ground_state": {"method": "r²SCAN+rVV10", "program": "our DFT code", "energy_above_hull_meV_per_atom": 134, "magnetic_order": "none"}, "notes_on_the_results": {"notes": ["Within 1.5 eV of the Fermi level the density of states, per eV and atom and averaged over about 0.1 eV, is highest (1.49) at the lower end of that range. Within 1.5 eV of the Fermi level it is lowest (0.15) at −0.30 eV."]}, "run_times": {"this_property": ["Our DFT code, r²SCAN+rVV10 single point with density of states (4 atoms, 11×11×11 k-mesh, 20×20×20 k-mesh for the density of states): 28 s on 16 vCPUs (Intel Xeon)."]}}